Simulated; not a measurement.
{"formula": "LaGaOSe2", "space_group": "Pca2_1", "property": "electric field gradients and quadrupole couplings", "method": {"name": "r²SCAN", "program": "dft", "known_error": "In our tests on 74 crystals, 83 quadrupole couplings of various elements lay typically 10% from the measured ones, and within 25% four times in five, though small ones can be far off."}, "notes": ["The gradients are for atoms at rest. Vzz is the tensor's principal value of largest size. A coupling is the size of eQVzz/h, for the isotope's tabulated quadrupole moment Q (Stone, IAEA, INDC(NDS)-0833, 2021). A site's number counts its element's sites in the structure's order.", "The remaining notes are on the crystal's structure and ground state.", "The gap in r²SCAN is typically 20 to 30% too narrow, by our tests."], "values": {"sites": {"La": {"Vzz_1e21_V_per_m2": 13.5, "asymmetry": 0.03, "isotope": "139La", "quadrupole_coupling_size_MHz": 67.3, "highest_NQR_line_MHz": 14.4}, "Ga": {"Vzz_1e21_V_per_m2": -7.69, "asymmetry": 0.46, "Vzz_axis": "towards a neighbouring Se", "isotope": "69Ga", "quadrupole_coupling_size_MHz": 31.8, "highest_NQR_line_MHz": 16.5}, "O": {"Vzz_1e21_V_per_m2": 0.25, "asymmetry": 0.18, "isotope": "17O", "quadrupole_coupling_size_MHz": 0.157, "highest_NQR_line_MHz": 0.047}, "Se1": {"Vzz_1e21_V_per_m2": 29.1, "asymmetry": 0.06}, "Se2": {"Vzz_1e21_V_per_m2": -13.4, "asymmetry": 0.57}}}, "structure": {"cell": {"a": 6, "b": 12.294, "c": 5.978}, "sites": [["La", "4a", 0.0025, 0.0953, 0], ["Ga", "4a", 0.0787, 0.3985, 0.4099], ["O", "4a", 0.2507, 0.9986, 0.7469], ["Se", "4a", 0.0068, 0.7795, 1.0021], ["Se", "4a", 0.0279, 0.4155, 1.0062]], "relaxed_in": "r²SCAN", "starting_structure": "a calculated one from the Materials Project"}, "ground_state": {"method": "r²SCAN", "program": "dft", "energy_above_hull_meV_per_atom": 0, "magnetic_order": "none"}, "notes_on_the_results": {"notes": ["By Löwdin's projections, Ga's p orbital along the axis of Vzz holds 0.64 electrons, and the two across it 0.55 each on average. These counts move charge from anions to cations, so they compare only between sites with like neighbours, and to about 0.03 electron. In our tests an imbalance of under 0.2 electron followed the gradient poorly."]}, "run_times": {"this_property": ["r²SCAN single point with electric field gradients (20 atoms, 100 k-points): 48 s on 4 vCPUs (AMD EPYC).", "r²SCAN single point (20 atoms, 100 k-points): 90 s on 4 vCPUs (AMD EPYC).", "Together these used 9.2 vCPU-minutes."]}}